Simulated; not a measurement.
{"formula": "Cs2Yb2AsP", "space_group": "P4mm", "property": "band gap", "method": {"name": "HSE06, without phonons or spin–orbit coupling, but for the values that name the coupling", "program": "dft", "known_error": "In our tests on two compounds of divalent ytterbium, HSE06's gap without spin–orbit coupling was 0.3 and 0.85 eV narrower than the measured one."}, "notes": ["The change that spin–orbit coupling makes to the gap is from HSE06 made self-consistent with it.", "HSE06 puts ytterbium's filled 4f levels too high, so a gap that starts from them is too narrow, and far too narrow with the coupling.", "The remaining notes are on the crystal's structure and ground state.", "r²SCAN binds trivalent Yb too weakly, by about 0.6 eV for each Yb atom beyond its usual error, and divalent YbCl₂ by 0.4, in our tests against measurement."], "caution": "The crystal's structure or ground state is in some doubt; see the notes after the results.", "values": {"band_gap_eV": 1.39, "gap_type": "indirect", "valence_top_at": "M", "conduction_bottom_at": "Γ", "least_direct_gap_eV": 1.5, "least_direct_gap_at": "Γ", "band_gap_with_spin_orbit_eV": 0.91, "least_direct_gap_with_spin_orbit_eV": 0.95}, "structure": {"cell": {"a": 5.021, "c": 8.169}, "sites": [["Cs", "1a", 0, 0, 0], ["Cs", "1b", 0.5, 0.5, 0.2469], ["Yb", "2c", 0.5, 0, 0.6299], ["As", "1a", 0, 0, 0.4479], ["P", "1b", 0.5, 0.5, 0.7938]], "relaxed_in": "r²SCAN+rVV10", "starting_structure": "a calculated one from the Open Quantum Materials Database"}, "ground_state": {"method": "r²SCAN+rVV10", "program": "dft", "energy_above_hull_meV_per_atom": 42, "band_gap_eV": 0.0, "band_gap_with_spin_orbit_eV": 0.0, "magnetic_order": "none"}, "notes_on_the_results": {"notes": ["The structure was relaxed as a metal's, since r²SCAN+rVV10 leaves it no gap.", "The remaining notes are on the crystal's structure and ground state.", "r²SCAN puts ytterbium's filled 4f states too high, which often closes a gap. In that functional the crystal's electrons nearly fill whole bands, so the real one may well be a semiconductor.", "Spin–orbit coupling takes the ground state's density of states at the Fermi level from 0.35 to 0.00 per eV per atom."]}, "run_times": {"this_property": ["HSE06 single point with band energies (6 atoms, 72 k-points, bands at 4 k-points): 75 s on 16 vCPUs (Intel Xeon).", "r²SCAN+SOC single point with band energies (6 atoms, 128 k-points, with a search for the band edges over many further k-points): 21 s on 16 vCPUs (Intel Xeon).", "HSE06+SOC single point (6 atoms, 72 k-points): 6.0 min on 16 vCPUs (Intel Xeon).", "HSE06+SOC single point with band energies (6 atoms, 72 k-points, bands at 3 k-points): 7.0 min on 16 vCPUs (Intel Xeon).", "r²SCAN single point, 2 runs (6 atoms): 13 s (75 k-points) and 29 s (400 k-points) on 4 vCPUs (Intel Xeon).", "r²SCAN single point with band energies (6 atoms, 216 k-points, bands at 123 k-points): 51 s on 4 vCPUs (Intel Xeon).", "Together these used 4.0 vCPU-hours."]}}